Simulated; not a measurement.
{"formula": "LaCo2SbN", "space_group": "Cmcm", "property": "Mössbauer parameters", "of": {"nucleus": "121Sb"}, "method": {"name": "r²SCAN", "program": "dft", "known_error": "In our tests its isomer shifts missed 16 measured ones by 0.5 mm/s on average, and its quadrupole couplings missed 83 measured ones of various elements, three of them Sb's, by 10% in the median."}, "notes": ["The parameters are for atoms at rest. Velocities are for the γ ray of 37.13 keV. The coupling is eQVzz, for the ground level's tabulated quadrupole moment Q of −543 mb (Stone, IAEA, INDC(NDS)-0833, 2021).", "The hyperfine field rests on the calculated magnetic order, leaves out its orbital and dipolar parts, and isn't given as a value. At Sb in Pd₂MnSb it was 15% too large (Phys. Rev. C 13, OSTI 7362589).", "The isomer shift is against InSb, from the density at the nucleus by a straight line that is fitted to the measured shifts of 16 sites. In our tests that line put InSb itself at +0.47 mm/s, and not at zero. How well it ranks similar crystals hasn't been tested.", "Spin–orbit coupling is left out, which can move the gradients at and beside Sb. In our tests it moved some heavy elements' by next to nothing, and Bi's in Bi₂Se₃ by over half.", "The gradients are those of the magnetic state, whose order, uneven filling of the orbitals or slight distortion can give a site a gradient or an asymmetry that the structure's symmetry forbids.", "The remaining notes are on the crystal's structure and ground state.", "r²SCAN can give a metal moments that are too large, or that the real one lacks, and can choose the wrong order.", "r²SCAN puts the magnetic metals Cr, Fe and Co too low in energy beside many of their compounds, so this crystal's energy above the hull may be too high."], "values": {"sites": {"Sb": {"isomer_shift_mm_per_s": 2.28, "quadrupole_coupling_mm_per_s": 1.04, "Vzz_1e21_V_per_m2": -2.36, "asymmetry": 0.69, "Vzz_axis": "along a", "contact_hyperfine_field_T": null}}}, "structure": {"cell": {"a": 3.9, "b": 11.737, "c": 7.108}, "sites": [["La", "4c", 0, 0.4565, 0.25], ["Co", "8f", 0, 0.1522, 0.0528], ["Sb", "4c", 0, 0.7306, 0.25], ["N", "4a", 0, 0, 0]], "relaxed_in": "r²SCAN", "starting_structure": "a calculated one, made by putting other elements into a structure from the Materials Project or the Crystallography Open Database and relaxing it with the learned potential PET-OMat"}, "ground_state": {"method": "r²SCAN", "program": "dft", "energy_above_hull_meV_per_atom": 74, "magnetic_order": "antiferromagnetic"}, "notes_on_the_results": {"notes": ["At Sb the calculation gives a contact hyperfine field of zero.", "By Löwdin's projections, Sb's valence shell holds 1.54 s and 3.73 p electrons, of which the p orbital along the axis of Vzz holds 1.27 electrons, and the two across it 1.23 each on average. These counts move charge from anions to cations, so they compare only between sites with like neighbours, and to about 0.03 electron. In our tests an imbalance of under 0.2 electron followed the gradient poorly. In a few test crystals an s electron was worth about −19 mm/s of shift, and a p electron +1."]}, "run_times": {"this_property": ["r²SCAN single point with electric field gradients, 2 runs (10 atoms, spin-polarised): 67 s (1,152 k-points) and 2.3 min (2,400 k-points) on 16 vCPUs (AMD EPYC).", "r²SCAN single point (10 atoms, 540 k-points, spin-polarised): 61 s on 16 vCPUs (AMD EPYC).", "Together these used 71 vCPU-minutes."]}}